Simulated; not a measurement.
{"title": "an adsorbed WCl₅ taking Cl from the terrace, and leaving as WCl₆, on W(110) with 6 Cl on the cell's terrace", "sort": "a metal adatom's uptake of a ligand, and its desorption", "process": "chemical etching, by neutral molecules or atoms in a vacuum, with no ions, light or solvent", "equation": "*WCl₅ + *Cl → WCl₆(g)", "notation": "A star marks an atom or group that is bound to the metal, and (g) one molecule in the gas. The adatom is written with every ligand that touches it, whether or not that also touches the terrace.", "surface": "W(110), with one W adatom as *WCl₅, and 6 further Cl on the terrace in each cell (5.3 per nm²). A learned potential relaxed 240 arrangements, and DFT 3 of the lowest that have just those ligands on the adatom, a further Cl near it and a whole terrace. The lowest that kept those ligands and the terrace in DFT is used, and another form may be lower.", "series": [{"series": "A metal's adatom takes a ligand from the terrace and desorbs (the metal and its face: W on W(110); the element that it takes: Cl; its other ligands, which are O atoms: 0; the atoms of that element on the cell's terrace: 6)", "what_changes": "the atoms of that element that it already has", "here": 5}, {"series": "A metal's adatom takes a ligand from the terrace and desorbs (the metal and its face: W on W(110); the element that it takes: Cl; the atoms of that element that it already has: 5; its other ligands, which are O atoms: 0)", "what_changes": "the atoms of that element on the cell's terrace", "here": 6}], "method": {"slab": "The slab was cut from the bulk crystal, with 4 atomic layers. The lowest 2 are held at the bulk's places. For this record DFT relaxed all but the 32 held atoms of the slab's 76 (W₆₅Cl₁₁), in a periodic cell of 10.95 by 10.95 Å at 109° (1.13 nm²) that is 25 Å high.", "dft": "Plane-wave PAW DFT, with a cutoff of 510 eV (around which the plane waves fade out), a 3×3 mesh of k-points centred on Γ, Gaussian smearing of 0.2 eV and a dipole correction. Each gas is one molecule in a box, at the same cutoff. Structures were converged on r²SCAN+rVV10's own forces, to 0.03 eV/Å unless a doubt says otherwise, by our optimiser, in which a learned potential only chooses the next point. Each energy is then a single point with a search for lower electronic states, magnetic ones included. The values in rev-vdW-DF2 and RPBE are such single points on r²SCAN+rVV10's structures, and not those methods' own minima or saddles. RPBE has no dispersion term, so can put a state that dispersion binds, as it does a large adsorbed molecule, far too high. The values on a finer k-mesh are single points on the same structures.", "search": "Paths were searched with the potential PET-MAD (PET-MAD-S 1.6, learned from r²SCAN without spin), with D3(BJ) added. From 6 choices of reacting atoms it relaxed 320 poses with the bonds half made, tried to climb from 0 of them to saddles, and drove the bonds from 104 other starts, and found 0 paths. The choices were of these sorts: with Cl pulled along the terrace; with Cl pulled off the terrace. One of the lowest paths was then tried in DFT. Each saddle has a negative curvature in DFT, and was followed down on both sides. A lower path, or another reaction altogether, may exist. Beside those counts, a second search from 40 new starts, with another learned potential, offered DFT one further path. DFT's choice at that stage came from it. A further search with the first potential set a terrace's Cl down all around the group, and pulled it in from 5 places where it came to rest. That gave no path, or none that looked clearly better, for DFT to follow. The path from those searches leaves out a move of over 1 Å on the terrace. So a learned potential tried 180 hops, turns and uptakes, in search of a whole route, with any minima that the terrace's symmetry or an exchange of like atoms relates taken as one. DFT sized 2 routes, by a few steps of relaxation at new minima, and across the proposed modes of new saddles. The record gives the best that DFT then followed, with each saddle converged and followed down on both sides. Not every saddle's vibrations were calculated, and at those without, only a few directions were tested for a second negative curvature.", "zero_point_terms": "They are harmonic, from the vibrations of 10 atoms at and around the reacting bonds, with all the others held.", "warnings": "The optimiser's points go through the program's interface for dynamics, which can warn of a trajectory's energy whenever the search jumps to an unrelated structure. A real change of electronic state at a given structure shows against its single point, and is then listed as a doubt."}, "known_errors": ["This sort of step hasn't been checked against measurements. In a related check of 14 measured bonds of H, O, Cl and I atoms to metals, r²SCAN+rVV10 overbound by a mean 12% (28% in the four with a halogen), where RPBE erred by 5%.", "In 25 such steps whose site and path were searched again, from other seeds and harder, the barrier moved by a mean 0.09 eV (16%). It fell by 0.1 to 0.2 eV in four, and rose by 0.1 to 0.5 eV in six. ", "Energies are electronic ones, extrapolated to no smearing, with no zero-point, thermal or entropy terms and no spin–orbit coupling. They hold for this slab and coverage, and the slab's size wasn't varied for this case.", "The adatom stands for one that a step edge, an ion or earlier etching has supplied, and the cost of making it isn't included. Real metals often etch through a thicker reacted layer, or as dimers and trimers, which weren't calculated."], "reacting_bonds": {"mechanism_searched": "The adatom binds one more Cl, which may also stay bound to the terrace. The path ends at the adsorbed WCl₆, if that has a minimum, and the desorption is then given only as an energy.", "bonds_to_form": ["W65–Cl71"], "bonds_free_to_break_or_stay": ["W59–Cl71", "W60–Cl71", "W64–Cl71"]}, "outcome": "Three saddles were found on the path. The step's largest rise is from the path's start to the products apart. The path's end is barely a minimum, and would hardly last. At the path's end the new ligand is on 2 terrace atoms.", "values": [{"quantity": "barrier", "definition": "The energy of saddle 3 less that of the path's start. It's the path's largest rise from a minimum to a later saddle.", "eV": {"r²SCAN+rVV10": 1.42, "rev-vdW-DF2": 1.21, "RPBE": 1.38, "r²SCAN+rVV10 on a finer k-mesh": 1.41}, "agreement": "The slab's 2 methods with dispersion span 0.21 eV, or 15% of r²SCAN+rVV10's value.", "zero_point_term_to_add_eV": {"r²SCAN+rVV10": 0.0}}, {"quantity": "reverse barrier", "definition": "The energy of saddle 3 less that of the path's end. It's the largest such rise on the way back from the path's end, from a minimum that has the new bond, and before any clearly lower one that lacks it.", "eV": {"r²SCAN+rVV10": 0.02, "rev-vdW-DF2": 0.03, "RPBE": 0.03, "r²SCAN+rVV10 on a finer k-mesh": 0.02}, "agreement": "The slab's 2 methods with dispersion span 0.01 eV.", "zero_point_term_to_add_eV": {"r²SCAN+rVV10": -0.01}}, {"quantity": "largest rise", "definition": "Each method's own largest rise from one state to a later one, between the reactants and the products, among the states that it calculated. In r²SCAN+rVV10 it's from the path's start to the products apart.", "eV": {"r²SCAN+rVV10": 6.41, "rev-vdW-DF2": 5.62, "RPBE": 2.8, "r²SCAN+rVV10 on a finer k-mesh": 6.37}, "agreement": "The slab's 2 methods with dispersion span 0.79 eV, or 12% of r²SCAN+rVV10's value.", "zero_point_term_to_add_eV": {"r²SCAN+rVV10": -0.03}}, {"quantity": "reaction energy", "definition": "The energy of the products apart less that of the surface before the step. It's negative where the step releases energy. The surface after is the lowest of 3 relaxed forms.", "eV": {"r²SCAN+rVV10": 6.39, "rev-vdW-DF2": 5.57, "RPBE": 2.65, "r²SCAN+rVV10 on a finer k-mesh": 6.35}, "agreement": "The slab's 2 methods with dispersion agree on the sign, and span 0.82 eV, or 13% of r²SCAN+rVV10's value. RPBE, without dispersion, has the same sign as r²SCAN+rVV10.", "zero_point_term_to_add_eV": {"r²SCAN+rVV10": -0.04}}, {"quantity": "reaction energy before anything leaves", "definition": "The energy of the path's end less that of the surface before the step. The path's end may not be the adsorbed product's lowest form.", "eV": {"r²SCAN+rVV10": 1.38, "rev-vdW-DF2": 1.13, "RPBE": 1.2, "r²SCAN+rVV10 on a finer k-mesh": 1.37}, "agreement": "The slab's 2 methods with dispersion agree on the sign, and span 0.25 eV, or 18% of r²SCAN+rVV10's value. RPBE, without dispersion, has the same sign as r²SCAN+rVV10.", "zero_point_term_to_add_eV": {"r²SCAN+rVV10": 0.0}}, {"quantity": "desorption energy of what leaves", "definition": "The energy of the products apart less that of the path's end. It includes the surface's relaxation afterwards, and no barrier to it was searched for. The path's end may not be the adsorbed product's lowest form.", "eV": {"r²SCAN+rVV10": 5.01, "rev-vdW-DF2": 4.44, "RPBE": 1.45, "r²SCAN+rVV10 on a finer k-mesh": 4.98}, "agreement": "The slab's 2 methods with dispersion agree on the sign, and span 0.57 eV, or 11% of r²SCAN+rVV10's value. RPBE, without dispersion, has the same sign as r²SCAN+rVV10.", "zero_point_term_to_add_eV": {"r²SCAN+rVV10": -0.04}}], "rate_constants": {"about": "log₁₀ of rates in s⁻¹ over one saddle at one site, by harmonic transition-state theory. Each takes its method's energies, and r²SCAN+rVV10's quantum vibrations of the atoms that the zero-point terms cover, with those under 50 cm⁻¹ raised to that. The spread is that of the methods with dispersion. It isn't the whole error, since tunnelling, other paths, anharmonic motion and the other atoms' entropy are left out. None is given where a barrier is too low for the theory, or from a molecule that the method binds by under 3kT. They haven't been checked against measurements, and aren't rates of growth or etching.", "tables": [{"of": "From the path's start over saddle 3. The products lie above this saddle, so the whole step can be far slower.", "rates": [{"celsius": 25, "log10_per_second": {"r²SCAN+rVV10": -11.9, "rev-vdW-DF2": -8.4, "RPBE": -11.3}, "spread_in_decades": 3.5}, {"celsius": 250, "log10_per_second": {"r²SCAN+rVV10": -1.6, "rev-vdW-DF2": 0.4, "RPBE": -1.2}, "spread_in_decades": 2.0}, {"celsius": 600, "log10_per_second": {"r²SCAN+rVV10": 3.9, "rev-vdW-DF2": 5.0, "RPBE": 4.1}, "spread_in_decades": 1.1}]}]}, "notes": ["In the surface after the step the other adsorbed Cl atoms are in the lowest arrangement that was relaxed for this record, so the energies to the gas include their rearranging.", "A separate search found no form of the adsorbed product that lies more than 0.05 eV below the path's end in r²SCAN+rVV10."], "states": {"about": "All of these are r²SCAN+rVV10's, unless a key names another method. An atom's number is its place in the cell, and a bonded neighbour is any atom within about 1.3 times the sum of the covalent radii, which at a saddle can be a mere contact. Energies count from the surface before the step, with any arriving gas far away. An imaginary wavenumber is from DFT's curvature along a direction that the optimiser's model gave, so its size is a lower limit. Atoms' moments are Hirshfeld's. Where a molecule has no bound empty level, its LUMO is a state of its box. A d band's centre is taken from 10 eV below the Fermi level to 5 eV above. The dipole is the whole cell's, and is positive where its positive end is on top.", "in_order": [{"state": "the surface before the step", "is": "a minimum", "energy_eV": 0.0, "lengths_Å": {"W65–Cl71": 4.72, "W59–Cl71": 4.17, "W60–Cl71": 5.5, "W64–Cl71": 6.74}, "bonded_neighbours_Å": {"W59": "Cl76 2.46, Cl74 2.59, 10 W at 2.63 to 3.21", "W60": "Cl74 2.44, Cl75 2.61, 10 W at 2.65 to 3.15", "W64": "Cl73 2.55, Cl74 2.65, 10 W at 2.68 to 3.16", "W65": "Cl66 2.35, Cl67 2.39, Cl69 2.41, Cl68 2.43, Cl70 2.49, W50 2.65, W61 2.81, W49 2.99, W62 3.12", "Cl71": "W53 2.52, W54 2.54, W58 2.63"}, "bader_charges_e": {"W59": 0.34, "W60": 0.35, "W64": 0.3, "W65": 1.34, "Cl71": -0.59}, "moments_muB": {"cell": 0.75, "W59": 0.01, "W60": 0.0, "W64": 0.01, "W65": 0.63, "Cl71": 0.0}, "work_function_eV": 5.34, "d_band_centres_from_the_fermi_level_eV": {"W59": -0.51, "W60": -0.56, "W64": -0.49, "W65": -0.35}, "dipole_e_Å": -0.15}, {"state": "the path's start", "is": "a minimum", "energy_eV": -0.02, "lengths_Å": {"W65–Cl71": 5.61, "W59–Cl71": 2.66, "W60–Cl71": 2.45, "W64–Cl71": 3.5}, "bonded_neighbours_Å": {"W59": "Cl76 2.46, Cl71 2.66, 10 W at 2.64 to 3.20", "W60": "Cl71 2.45, 10 W at 2.64 to 3.13", "W64": "Cl73 2.50, 10 W at 2.64 to 3.16", "W65": "Cl66 2.37, Cl67 2.40, Cl69 2.40, Cl68 2.43, Cl70 2.44, W50 2.69, W61 2.78, W49 2.99, W62 3.12", "Cl71": "W60 2.45, W59 2.66"}, "bader_charges_e": {"W59": 0.35, "W60": 0.29, "W64": 0.21, "W65": 1.35, "Cl71": -0.59}, "moments_muB": {"cell": 0.68, "W59": 0.01, "W60": 0.0, "W64": 0.01, "W65": 0.6, "Cl71": 0.0}, "work_function_eV": 5.44, "dipole_e_Å": -0.23, "other_bonds_since_the_reactants": "W53–Cl74, W53–Cl75, W54–Cl74 and W58–Cl74 formed, and W53–Cl71, W54–Cl71, W58–Cl71, W59–Cl74, W60–Cl74, W60–Cl75 and W64–Cl74 parted"}, {"state": "saddle 1", "is": "a saddle", "energy_eV": 0.02, "lengths_Å": {"W65–Cl71": 5.66, "W59–Cl71": 2.6, "W60–Cl71": 2.47, "W64–Cl71": 3.46}, "angles_deg": {"W59–Cl71–W65": 113, "W60–Cl71–W65": 71, "W64–Cl71–W65": 53}, "imaginary_wavenumber_per_cm": 72, "bonded_neighbours_Å": {"W59": "Cl76 2.46, Cl71 2.60, 10 W at 2.66 to 3.20", "W60": "Cl71 2.47, Cl75 2.95, 10 W at 2.66 to 3.14", "W64": "Cl73 2.50, 10 W at 2.64 to 3.15", "W65": "Cl66 2.37, Cl67 2.39, Cl69 2.41, Cl68 2.43, Cl70 2.47, W50 2.67, W61 2.79, W49 2.98, W62 3.13", "Cl71": "W60 2.47, W59 2.60"}, "bader_charges_e": {"W59": 0.37, "W60": 0.31, "W64": 0.22, "W65": 1.35, "Cl71": -0.59}, "moments_muB": {"cell": 0.73, "W59": 0.01, "W60": 0.0, "W64": 0.01, "W65": 0.62, "Cl71": 0.0}, "work_function_eV": 5.43, "dipole_e_Å": -0.21, "other_bonds_since_the_reactants": "W53–Cl74, W54–Cl74 and W58–Cl74 formed, and W53–Cl71, W54–Cl71, W58–Cl71, W59–Cl74, W60–Cl74 and W64–Cl74 parted"}, {"state": "intermediate 1", "is": "a minimum", "energy_eV": -0.01, "lengths_Å": {"W65–Cl71": 5.7, "W59–Cl71": 2.55, "W60–Cl71": 2.5, "W64–Cl71": 3.41}, "bonded_neighbours_Å": {"W59": "Cl76 2.47, Cl71 2.55, 10 W at 2.66 to 3.20", "W60": "Cl71 2.50, Cl75 2.66, 10 W at 2.67 to 3.16", "W64": "Cl73 2.50, 10 W at 2.64 to 3.15", "W65": "Cl66 2.37, Cl67 2.39, Cl69 2.41, Cl68 2.43, Cl70 2.48, W50 2.67, W61 2.80, W49 2.97, W62 3.14", "Cl71": "W60 2.50, W59 2.55"}, "bader_charges_e": {"W59": 0.38, "W60": 0.35, "W64": 0.22, "W65": 1.34, "Cl71": -0.58}, "moments_muB": {"cell": 0.75, "W59": 0.01, "W60": 0.0, "W64": 0.01, "W65": 0.63, "Cl71": 0.0}, "work_function_eV": 5.41, "dipole_e_Å": -0.21, "other_bonds_since_the_reactants": "W53–Cl74, W54–Cl74 and W58–Cl74 formed, and W53–Cl71, W54–Cl71, W58–Cl71, W59–Cl74, W60–Cl74 and W64–Cl74 parted"}, {"state": "saddle 2", "is": "a saddle", "energy_eV": 0.02, "lengths_Å": {"W65–Cl71": 5.36, "W59–Cl71": 2.57, "W60–Cl71": 2.46, "W64–Cl71": 2.97}, "angles_deg": {"W59–Cl71–W65": 125, "W60–Cl71–W65": 79, "W64–Cl71–W65": 58}, "imaginary_wavenumber_per_cm": 55, "bonded_neighbours_Å": {"W59": "Cl76 2.47, Cl71 2.57, 10 W at 2.64 to 3.21", "W60": "Cl71 2.46, Cl75 2.63, 10 W at 2.66 to 3.14", "W64": "Cl73 2.53, Cl71 2.97, 10 W at 2.66 to 3.16", "W65": "Cl66 2.36, Cl67 2.39, Cl69 2.41, Cl68 2.43, Cl70 2.49, W50 2.66, W61 2.80, W49 2.98, W62 3.13", "Cl71": "W60 2.46, W59 2.57, W64 2.97"}, "bader_charges_e": {"W59": 0.36, "W60": 0.35, "W64": 0.26, "W65": 1.34, "Cl71": -0.58}, "moments_muB": {"cell": 0.76, "W59": 0.01, "W60": 0.0, "W64": 0.01, "W65": 0.63, "Cl71": 0.0}, "work_function_eV": 5.37, "dipole_e_Å": -0.18, "other_bonds_since_the_reactants": "W53–Cl74, W54–Cl74 and W58–Cl74 formed, and W53–Cl71, W54–Cl71, W58–Cl71, W59–Cl74, W60–Cl74 and W64–Cl74 parted"}, {"state": "intermediate 2", "is": "a minimum", "energy_eV": 0.0, "lengths_Å": {"W65–Cl71": 5.15, "W59–Cl71": 2.6, "W60–Cl71": 2.44, "W64–Cl71": 2.65}, "other_bonds_since_the_reactants": "W53–Cl74, W54–Cl74 and W58–Cl74 formed, and W53–Cl71, W54–Cl71, W58–Cl71, W59–Cl74, W60–Cl74 and W64–Cl74 parted"}, {"state": "saddle 3", "is": "a saddle", "energy_eV": 1.4, "lengths_Å": {"W65–Cl71": 2.81, "W59–Cl71": 4.23, "W60–Cl71": 2.95, "W64–Cl71": 2.47}, "angles_deg": {"W59–Cl71–W65": 154, "W60–Cl71–W65": 122, "W64–Cl71–W65": 112}, "imaginary_wavenumber_per_cm": 80, "bonded_neighbours_Å": {"W59": "Cl76 2.42, 10 W at 2.61 to 3.19", "W60": "Cl75 2.46, Cl71 2.95, 10 W at 2.61 to 3.18", "W64": "Cl71 2.47, Cl73 2.61, 10 W at 2.71 to 3.17", "W65": "Cl67 2.37, Cl70 2.39, Cl69 2.43, Cl68 2.49, Cl66 2.62, Cl71 2.81, W61 2.64, W50 2.94, W62 2.97, W49 3.28", "Cl71": "W64 2.47, W61 2.63, W65 2.81, W60 2.95"}, "bader_charges_e": {"W59": 0.22, "W60": 0.27, "W64": 0.3, "W65": 1.41, "Cl71": -0.57}, "work_function_eV": 5.3, "dipole_e_Å": -0.13, "other_bonds_since_the_reactants": "W53–Cl74, W54–Cl74, W57–Cl66, W58–Cl74 and W61–Cl71 formed, and W53–Cl71, W54–Cl70, W54–Cl71, W58–Cl71, W59–Cl74, W60–Cl74, W61–Cl66 and W64–Cl74 parted"}, {"state": "the path's end", "is": "a minimum", "energy_eV": 1.38, "lengths_Å": {"W65–Cl71": 2.59, "W59–Cl71": 4.44, "W60–Cl71": 3.18, "W64–Cl71": 2.54}, "bonded_neighbours_Å": {"W59": "Cl76 2.42, 10 W at 2.60 to 3.18", "W60": "Cl75 2.44, 10 W at 2.60 to 3.20", "W64": "Cl71 2.54, Cl73 2.59, 10 W at 2.72 to 3.18", "W65": "Cl67 2.37, Cl70 2.40, Cl69 2.44, Cl68 2.51, Cl71 2.59, Cl66 2.68, W61 2.64, W50 2.95, W62 3.00, W49 3.26", "Cl71": "W64 2.54, W65 2.59, W61 2.62"}, "bader_charges_e": {"W59": 0.21, "W60": 0.24, "W64": 0.29, "W65": 1.43, "Cl71": -0.56}, "work_function_eV": 5.35, "dipole_e_Å": -0.16, "other_bonds_since_the_reactants": "W53–Cl74, W54–Cl74, W57–Cl66, W58–Cl74 and W61–Cl71 formed, and W53–Cl71, W54–Cl70, W54–Cl71, W58–Cl71, W59–Cl74, W60–Cl74, W61–Cl66 and W64–Cl74 parted"}, {"state": "the surface after the step", "is": "a minimum", "bonded_neighbours_Å": {"W59": "Cl72 2.58, 10 W at 2.66 to 3.16", "W60": "Cl76 2.56, 10 W at 2.66 to 3.15", "W64": "Cl72 2.59, 10 W at 2.64 to 3.22"}, "bader_charges_e": {"W59": 0.15, "W60": 0.17, "W64": 0.11}, "work_function_eV": 4.41, "dipole_e_Å": 0.43}, {"state": "the leaving gas", "is": "a molecule of WCl₆", "lengths_Å": {"W65–Cl71": 2.29}, "bonded_neighbours_Å": {"W65": "Cl70 2.29, Cl69 2.29, Cl71 2.29, Cl66 2.29, Cl68 2.29, Cl67 2.29", "Cl71": "W65 2.29"}, "bader_charges_e": {"W65": 2.55, "Cl71": -0.43}, "homo_lumo_gap_eV": {"r²SCAN+rVV10": 2.4}}]}, "structures": {"about": "Positions in Å of the reacting groups and the atoms that hold them, with the vacuum along +z. The minima and saddles are r²SCAN+rVV10's. The slab is periodic in its plane, so two bonded atoms may be printed a cell apart.", "the path's start": "W49 3.64 5.15 12.71; W50 2.77 7.76 12.66; W54 5.44 7.78 12.69; W57 -1.80 5.12 12.61; W59 -0.05 0.05 12.70; W60 -0.89 2.55 12.61; W61 0.89 5.10 12.74; W62 0.11 7.69 12.78; W64 1.82 2.58 12.60; W65 2.04 6.44 14.89; Cl66 0.60 4.58 15.16; Cl67 2.20 6.56 17.28; Cl68 3.94 4.94 15.13; Cl69 0.12 7.84 15.25; Cl70 3.79 8.15 14.93; Cl71 -0.67 1.53 14.82", "saddle 1": "W49 3.63 5.15 12.70; W50 2.77 7.76 12.66; W54 5.45 7.76 12.71; W57 -1.80 5.16 12.59; W59 -0.06 0.05 12.71; W60 -0.92 2.56 12.65; W61 0.90 5.11 12.75; W62 0.12 7.69 12.78; W64 1.81 2.59 12.61; W65 2.08 6.46 14.89; Cl66 0.63 4.60 15.17; Cl67 2.25 6.63 17.27; Cl68 3.95 4.93 15.13; Cl69 0.14 7.85 15.25; Cl70 3.88 8.15 14.90; Cl71 -0.58 1.45 14.83", "saddle 2": "W49 3.62 5.15 12.71; W50 2.79 7.76 12.65; W54 5.47 7.75 12.72; W57 -1.82 5.17 12.59; W59 -0.05 0.04 12.72; W60 -0.94 2.59 12.65; W61 0.91 5.12 12.76; W62 0.13 7.70 12.78; W64 1.81 2.57 12.66; W65 2.11 6.50 14.89; Cl66 0.63 4.69 15.20; Cl67 2.32 6.72 17.26; Cl68 3.94 4.94 15.13; Cl69 0.18 7.90 15.25; Cl70 3.97 8.15 14.87; Cl71 -0.09 1.62 14.74", "saddle 3": "W49 3.63 5.18 12.71; W50 2.81 7.77 12.72; W54 5.46 7.79 12.63; W57 -1.77 5.26 12.76; W59 -0.08 0.06 12.63; W60 -0.89 2.54 12.65; W61 0.90 5.18 12.64; W62 0.12 7.77 12.74; W64 1.84 2.58 12.69; W65 1.52 6.33 14.94; Cl66 -1.03 5.80 15.19; Cl67 1.39 6.01 17.28; Cl68 3.62 5.01 15.15; Cl69 0.28 8.41 15.18; Cl70 3.25 7.97 15.13; Cl71 0.91 3.59 14.74", "the path's end": "W49 3.64 5.18 12.70; W50 2.81 7.77 12.72; W54 5.47 7.79 12.63; W57 -1.77 5.24 12.76; W59 -0.07 0.06 12.63; W60 -0.89 2.52 12.61; W61 0.90 5.17 12.63; W62 0.13 7.77 12.74; W64 1.82 2.61 12.72; W65 1.53 6.29 14.94; Cl66 -1.10 5.83 15.18; Cl67 1.40 6.03 17.29; Cl68 3.70 5.05 15.15; Cl69 0.30 8.38 15.18; Cl70 3.24 7.97 15.13; Cl71 1.01 3.76 14.84"}, "run_times": ["search for an adatom's site with the learned potential PET-MAD and D3(BJ), 2 runs (76 atoms): 517 to 593 s each on 16 vCPUs (AMD EPYC, Intel Xeon).", "r²SCAN+rVV10 relaxation, with the learned potential PET-MAD choosing the steps, 6 runs (69 to 76 atoms): 94 to 255 s each on 16 vCPUs (AMD EPYC, Intel Xeon).", "r²SCAN+rVV10 single point, with a search for lower electronic states, 6 runs (69 to 76 atoms): 530 to 1,120 s each on 16 vCPUs (AMD EPYC, Intel Xeon).", "r²SCAN+rVV10 relaxations of a molecule in the DFT code, from several shapes and spins (7 atoms): 59 s on 8 vCPUs (AMD EPYC).", "starts for a second search with the learned potential PET-MAD and D3(BJ), 2 runs (76 atoms): 223 to 458 s each on 8 vCPUs (AMD EPYC).", "searches for saddles and their ends with a learned potential, and not DFT, 9 runs (76 atoms): 23 to 84 s each on one shared H100.", "single points on a second search's paths with the learned potential PET-MAD and D3(BJ), 2 runs (76 atoms): 48 to 111 s each on 4 vCPUs (AMD EPYC, Intel Xeon).", "search for the step's paths with the learned potential PET-MAD and D3(BJ), 2 runs (76 atoms): 3,097 to 3,613 s each on 16 vCPUs (Intel Xeon).", "r²SCAN+rVV10 relaxation, with the learned potential PET-MAD choosing the steps, 6 runs (76 atoms): 483 to 1,871 s each on 32 vCPUs (AMD EPYC, AMD EPYC 9755, Intel Xeon, Intel Xeon Platinum 8375C).", "r²SCAN+rVV10 single point, with a search for lower electronic states, 16 runs (76 atoms): 204 to 1,360 s each on 32 vCPUs (AMD EPYC, AMD EPYC 9755, Intel Xeon, Intel Xeon 6975P-C).", "r²SCAN+rVV10 search for saddles and their ends in the DFT code, with the learned potential PET-MAD choosing the steps, 2 runs (76 atoms): 6,600 to 42,709 s each on 32 vCPUs (AMD EPYC 9755, Intel Xeon).", "relaxations with the learned potential PET-MAD and D3(BJ) (69 atoms): 231 s on 8 vCPUs (AMD EPYC).", "r²SCAN+rVV10 relaxation of a molecule in the DFT code, with the learned potential PET-MAD choosing the steps, 2 runs (7 atoms): 33 to 34 s each on 8 vCPUs (AMD EPYC, Intel Xeon).", "r²SCAN+rVV10 single point of a molecule in the DFT code, with a search for lower electronic states, 3 runs (7 atoms): 49 to 56 s each on 8 vCPUs (AMD EPYC, Intel Xeon).", "rev-vdW-DF2 single point of a molecule in the DFT code, with a search for lower electronic states (7 atoms): 38 s on 8 vCPUs (AMD EPYC).", "RPBE single point of a molecule in the DFT code, with a search for lower electronic states (7 atoms): 21 s on 8 vCPUs (AMD EPYC).", "rev-vdW-DF2 single point, with a search for lower electronic states, 2 runs (76 atoms): 480 to 560 s each on 32 vCPUs (AMD EPYC 9755).", "RPBE single point, with a search for lower electronic states, 2 runs (76 atoms): 321 to 390 s each on 32 vCPUs (AMD EPYC 9755, Intel Xeon).", "r²SCAN+rVV10 single point, with a search for lower electronic states, 2 runs (76 atoms): 496 to 1,944 s each on 60 vCPUs (AMD EPYC, Intel Xeon).", "rev-vdW-DF2 single points on 4 structures in the DFT code, with a search for lower electronic states (76 atoms): 1,299 s on 32 vCPUs (AMD EPYC 9755).", "RPBE single points on 4 structures in the DFT code, with a search for lower electronic states (76 atoms): 1,858 s on 32 vCPUs (Intel Xeon).", "r²SCAN+rVV10 single points on 4 structures in the DFT code, with a search for lower electronic states (76 atoms): 2,713 s on 60 vCPUs (AMD EPYC).", "r²SCAN+rVV10 force constants by finite differences in the DFT code, 3 runs (69 to 76 atoms): 991 to 3,860 s each on 16 vCPUs (AMD EPYC 9755, Intel Xeon).", "r²SCAN+rVV10 force constants by finite differences in the DFT code, 6 runs (76 atoms): 4,256 to 5,887 s each on 32 vCPUs (AMD EPYC 9755, Intel Xeon).", "r²SCAN+rVV10 force constants by finite differences in the DFT code (7 atoms): 216 s on 8 vCPUs (AMD EPYC).", "search for paths from an adatom's other sides with the learned potential PET-MAD and D3(BJ) (76 atoms): 1,555 s on 16 vCPUs (AMD EPYC).", "rev-vdW-DF2 single point, with a search for lower electronic states (76 atoms): 1,055 s on 16 vCPUs (Intel Xeon).", "RPBE single point, with a search for lower electronic states (76 atoms): 486 s on 16 vCPUs (Intel Xeon).", "relaxations with a learned potential, and not DFT (76 atoms): 1 s on one shared H100.", "r²SCAN+rVV10 rough relaxation of a proposed minimum in the DFT code, with the learned potential PET-MAD choosing the steps, 7 runs (76 atoms): 359 to 760 s each on 32 vCPUs (AMD EPYC 9755, Intel Xeon 6975P-C).", "r²SCAN+rVV10 rough relaxation of a proposed saddle across its mode in the DFT code, with the learned potential PET-MAD choosing the steps, 8 runs (76 atoms): 384 to 805 s each on 32 vCPUs (AMD EPYC 9755).", "rev-vdW-DF2 single points on 5 structures in the DFT code, with a search for lower electronic states (76 atoms): 2,231 s on 32 vCPUs (AMD EPYC 9755).", "RPBE single points on 5 structures in the DFT code, with a search for lower electronic states (76 atoms): 1,678 s on 32 vCPUs (AMD EPYC 9755).", "r²SCAN+rVV10 single points on 5 structures in the DFT code, with a search for lower electronic states (76 atoms): 2,486 s on 60 vCPUs (AMD EPYC)."]}